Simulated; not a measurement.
{"formula": "La3NS3", "space_group": "Pnma", "property": "relaxed structure and formation energy", "method": {"name": "r²SCAN", "program": "dft", "known_error": "On compounds other than oxides and halides in our tests, it missed measured formation enthalpies by 0.06 eV per atom and volumes by 1.6% on average. Its competing phases and elements may have used any of our builds. Put on one zero, their energies agreed within 0.13 meV per atom in nine of ten, but about one magnetic run in fifty ended in another state."}, "notes": ["A learned potential took the relaxation's first steps, and DFT finished it. No distortion of lower symmetry was looked for, except any that an order of spins or orbitals brings, so the crystal may be unstable against one.", "The hull is built from a list of measured and predicted phases of these elements, in the same method. Most of those were relaxed by a learned potential and then loosely by DFT, which in a few left the potential's cell as it was.", "A label such as La1 counts that element's sites, in the structure's order.", "The formation energy is relative to double hcp La, N₂ molecules and orthorhombic S₈.", "Our list of phases has no other structure of this formula, so none was compared.", "The gap in r²SCAN is typically 20 to 30% too narrow, by our tests."], "values": {"formation_energy_eV_per_atom": -2.343, "energy_above_hull_meV_per_atom": 0, "cohesive_energy_eV_per_atom": 5.98, "band_gap_eV": 1.66, "gap_is_direct": false, "least_direct_gap_eV": 1.71, "density_g_per_cm3": 5.14, "volume_Å3_per_atom": 24.31, "magnetic_order": "none", "dimensions_of_bonding": 3, "is_polar": false, "nearest_neighbours_Å": {"La–N": 2.33, "La–S": 2.89}, "neighbours": {"La1": "2 N at 2.44 Å (117° apart) and 5 S at 2.93 to 3.22 Å [1 more S at 3.82 Å]", "La2": "1 N at 2.33 Å, 6 S (5 at 2.89 to 3.10 and 1 at 3.68 Å) and 1 La at 3.63 Å", "La3": "1 N at 2.34 Å and 6 S (2 at 2.90, 2 at 3.03 and 2 at 3.23 Å)", "N": "4 La (1 at 2.33, 1 at 2.34 and 2 at 2.44 Å)", "S1": "6 La at 2.93 to 3.23 Å", "S2": "5 La (2 at 2.89, 1 at 2.93 and 2 at 3.03 Å)", "S3": "6 La (5 at 2.90 to 3.18 and 1 at 3.68 Å)"}, "lowest_mixture_of_other_formulas": [{"formula": "La4N2S3", "space_group": "Pnnm", "share_of_atoms": 0.643, "formation_energy_eV_per_atom": -2.21, "structure_is_from": "the Materials Project"}, {"formula": "La2S3", "space_group": "Pnma", "share_of_atoms": 0.357, "formation_energy_eV_per_atom": -2.517, "structure_is_from": "the Materials Project"}], "energy_above_that_mixture_meV_per_atom": -24}, "structure": {"cell": {"a": 12.317, "b": 4.165, "c": 13.268}, "sites": [["La", "4c", 0.0364, 0.25, 0.1522], ["La", "4c", 0.0913, 0.25, 0.626], ["La", "4c", 0.226, 0.25, 0.8693], ["N", "4c", 0.0525, 0.25, 0.7978], ["S", "4c", 0.0751, 0.25, 0.3925], ["S", "4c", 0.2681, 0.25, 0.203], ["S", "4c", 0.3579, 0.25, 0.5003]], "relaxed_in": "r²SCAN", "before_relaxation": {"source": "a calculated one from the Materials Project", "space_group": "Pnma", "cell": {"a": 12.24, "b": 4.171, "c": 13.256}, "sites": [["La", "4c", 0.0339, 0.25, 0.1528], ["La", "4c", 0.0951, 0.25, 0.6256], ["La", "4c", 0.2289, 0.25, 0.8701], ["N", "4c", 0.0549, 0.25, 0.798], ["S", "4c", 0.0717, 0.25, 0.3929], ["S", "4c", 0.2657, 0.25, 0.2051], ["S", "4c", 0.3555, 0.25, 0.5016]]}}, "notes_on_the_results": {"notes": ["Through its 2 N and 5 S, La1 shares edges with 13 La, and corners with 4 La. Through its 1 N and 6 S, La2 shares a face with 1 La, edges with 11 La, and corners with 6 La. Through its 1 N and 6 S, La3 shares faces with 3 La, edges with 8 La, and corners with 6 La.", "The relaxed crystal is itself among the listed phases, one from the Materials Project, and the Materials Project or the COD lists a sample in its space group.", "No moments survive from a start with parallel spins.", "The band gap is indirect, from a point near k = (0, 0.33, 0) to Γ. The least direct gap lies at Γ. Here k is in the reciprocal axes of the conventional cell."]}, "run_times": {"relaxation_and_ground_state": ["r²SCAN single point, 2 runs (28 atoms): 16 s (20 k-points, spin-polarised) and 17 s (81 k-points) on 16 vCPUs (AMD EPYC).", "r²SCAN relaxation (28 atoms, 20 k-points, 7 steps): 21 s on 16 vCPUs (AMD EPYC).", "r²SCAN single point with band energies, 2 runs (28 atoms, 20 k-points): 16 s (bands at 24 k-points) and 29 s (bands at 55 k-points) on 16 vCPUs (AMD EPYC).", "Together these used 26 vCPU-minutes."]}}